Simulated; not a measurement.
{"series": "Guests in place of Ta at 1.3 and 4.0 Å in Al₃Ta(110)", "what_changes": "the guest", "about": "These values are gathered from the members' own records, and the series may have further members that aren't given here. A pair of members is compared in the methods that have both. The methods disagree on it if two put it in opposite orders, each by more than any stated margin, and it's otherwise too close to tell if one is within that margin. Signs are counted likewise. A percentage is null where the mean size is within the margin. Agreement between methods doesn't show that they're right.", "quantities": [{"quantity": "the formation energy at the inner site, in eV", "methods_and_checks": ["Plane-wave PAW DFT in VASP 6.6.1, with its usual datasets at 450 eV. rev-vdW-DF2 made the structures, from the proposals of the learned potential PET-MAD. RPBE, BEEF-vdW and r²SCAN+rVV10 are single points on those, with all lengths scaled to each one's own lattice. The face is an ideal one, in a small cell with no other defect, and energies are electronic unless they say otherwise. The outer site is that element's outermost, and the inner one the deepest that was calculated on the same sublattice, each with its depth under the face's outermost atoms. B, C, N, O, P, S, the halogens, Ga, As, In and Sb are counted from their hydrides less H2, H from H2, Mn from its free atom, and the rest from their solids. Our check against measurements, mostly quoted ones, had only lone atoms in pure metals, with no halogen and only two on a lattice site. It added the interstitials' zero-point energies. For the deepest H's energy against the enthalpy of solution in the bulk, in 14 cases (H), rev-vdW-DF2 was off by a mean 0.11 eV (24% of their mean size), and by 21% in the changes between them, which met our mark. The first figure is 42% in RPBE, 52% in BEEF-vdW and 23% in r²SCAN+rVV10. For the face's state against the deepest, beside the enthalpy of segregation, in 15 cases (C, S, Si and H), rev-vdW-DF2 was off by a mean 0.29 eV (23% of their mean size), and by 56% in the changes between them, which missed our mark. The first figure is 25% in RPBE, 25% in BEEF-vdW and 30% in r²SCAN+rVV10. Those on a lattice site were off by 0.70 eV (50%) and 0.75 eV (79%), against measurements that we had marked beforehand as weak."], "members": [{"member": "B", "note": "At 1.3 Å the guest lies 1.6 Å off the site, beside or over the vacancy, rather than in it. At 4.0 Å the guest lies 1.6 Å off the site, beside or over the vacancy, rather than in it.", "rev-vdW-DF2": 2.02, "RPBE": 2.3, "BEEF-vdW": 2.39, "r²SCAN+rVV10": 2.6}, {"member": "C", "note": "At 1.3 Å the guest lies 1.8 Å off the site, beside or over the vacancy, rather than in it. At 4.0 Å the guest lies 1.8 Å off the site, beside or over the vacancy, rather than in it.", "rev-vdW-DF2": 4.29, "RPBE": 4.72, "BEEF-vdW": 4.62, "r²SCAN+rVV10": 4.96}, {"member": "N", "note": "At 1.3 Å the guest lies 2.0 Å off the site, beside or over the vacancy, rather than in it. At 4.0 Å the guest lies 1.6 Å off the site, beside or over the vacancy, rather than in it.", "rev-vdW-DF2": 1.94, "RPBE": 2.49, "BEEF-vdW": 2.33, "r²SCAN+rVV10": 2.44}, {"member": "O", "note": "At 1.3 Å the guest lies 1.9 Å off the site, beside or over the vacancy, rather than in it. At 4.0 Å the guest lies 1.6 Å off the site, beside or over the vacancy, rather than in it. The state at 1.3 Å isn't the lowest that was found. A structure with the guest over 2.4 Å from the site lies 0.29 eV lower, in rev-vdW-DF2 on the structures' mesh, and such structures weren't sought for themselves."}, {"member": "Mg", "rev-vdW-DF2": 1.61, "RPBE": 1.61, "BEEF-vdW": 1.68, "r²SCAN+rVV10": 1.93}, {"member": "Al", "rev-vdW-DF2": 1.89, "RPBE": 1.88, "BEEF-vdW": 1.98, "r²SCAN+rVV10": 2.29}, {"member": "Si", "note": "At 1.3 Å the guest lies 0.9 Å off the site, beside or over the vacancy, rather than in it. At 4.0 Å the guest lies 1.3 Å off the site, beside or over the vacancy, rather than in it.", "rev-vdW-DF2": 2.22, "RPBE": 2.25, "BEEF-vdW": 2.4, "r²SCAN+rVV10": 2.76}, {"member": "P", "note": "At 1.3 Å the guest lies 1.6 Å off the site, beside or over the vacancy, rather than in it. At 4.0 Å the guest lies 1.5 Å off the site, beside or over the vacancy, rather than in it.", "rev-vdW-DF2": 1.6, "RPBE": 2.15, "BEEF-vdW": 1.98, "r²SCAN+rVV10": 2.31}, {"member": "S", "note": "At 1.3 Å the guest lies 1.1 Å off the site, beside or over the vacancy, rather than in it. At 4.0 Å the guest lies 1.0 Å off the site, beside or over the vacancy, rather than in it. The state at 1.3 Å isn't the lowest that was found. A structure with the guest over 2.4 Å from the site lies 1.24 eV lower, in rev-vdW-DF2 on the structures' mesh, and such structures weren't sought for themselves.", "rev-vdW-DF2": 1.19, "RPBE": 1.83, "BEEF-vdW": 1.63, "r²SCAN+rVV10": 1.87}, {"member": "Cl", "note": "At 4.0 Å the guest lies 0.9 Å off the site, beside or over the vacancy, rather than in it.", "rev-vdW-DF2": 2.47, "RPBE": 3.16, "BEEF-vdW": 2.99, "r²SCAN+rVV10": 3.21}, {"member": "Sc", "RPBE": -0.03, "BEEF-vdW": -0.05, "r²SCAN+rVV10": 0.1}, {"member": "Ti", "RPBE": -0.3}, {"member": "Ni", "BEEF-vdW": 0.8}, {"member": "Cu", "note": "At 1.3 Å the guest lies 1.1 Å off the site, beside or over the vacancy, rather than in it.", "rev-vdW-DF2": 1.47, "RPBE": 1.42, "BEEF-vdW": 1.52, "r²SCAN+rVV10": 1.88}, {"member": "Zn", "note": "At 1.3 Å the guest lies 1.2 Å off the site, beside or over the vacancy, rather than in it.", "rev-vdW-DF2": 1.78, "RPBE": 1.76, "BEEF-vdW": 1.88, "r²SCAN+rVV10": 2.2}, {"member": "Ga", "note": "At 1.3 Å the guest lies 0.9 Å off the site, beside or over the vacancy, rather than in it. At 4.0 Å the guest lies 0.9 Å off the site, beside or over the vacancy, rather than in it."}, {"member": "Ge", "note": "At 1.3 Å the guest lies 1.4 Å off the site, beside or over the vacancy, rather than in it. At 4.0 Å the guest lies 1.1 Å off the site, beside or over the vacancy, rather than in it.", "rev-vdW-DF2": 2.19, "RPBE": 2.25, "BEEF-vdW": 2.41, "r²SCAN+rVV10": 2.76}, {"member": "As", "note": "At 1.3 Å the guest lies 1.6 Å off the site, beside or over the vacancy, rather than in it. At 4.0 Å the guest lies 1.3 Å off the site, beside or over the vacancy, rather than in it.", "rev-vdW-DF2": 1.27, "RPBE": 1.82, "BEEF-vdW": 1.64, "r²SCAN+rVV10": 2.0}, {"member": "Br", "note": "At 4.0 Å the guest lies 0.9 Å off the site, beside or over the vacancy, rather than in it.", "rev-vdW-DF2": 3.05, "RPBE": 3.74, "BEEF-vdW": 3.6, "r²SCAN+rVV10": 3.89}, {"member": "Mo", "rev-vdW-DF2": 0.0, "RPBE": -0.01, "BEEF-vdW": -0.05, "r²SCAN+rVV10": 0.0}, {"member": "Ru", "rev-vdW-DF2": 0.02, "RPBE": -0.03, "BEEF-vdW": -0.07, "r²SCAN+rVV10": 0.1}, {"member": "Rh"}, {"member": "Pd", "rev-vdW-DF2": -0.02, "RPBE": -0.04, "BEEF-vdW": 0.07}, {"member": "Ag", "note": "At 1.3 Å the guest lies 1.3 Å off the site, beside or over the vacancy, rather than in it.", "rev-vdW-DF2": 1.57, "RPBE": 1.6, "BEEF-vdW": 1.78, "r²SCAN+rVV10": 2.03}, {"member": "In", "note": "At 1.3 Å the guest lies 2.1 Å off the site, beside or over the vacancy, rather than in it.", "BEEF-vdW": 0.7}, {"member": "Sn", "note": "At 1.3 Å the guest lies 2.2 Å off the site, beside or over the vacancy, rather than in it. At 4.0 Å the guest lies 0.9 Å off the site, beside or over the vacancy, rather than in it.", "rev-vdW-DF2": 2.66, "RPBE": 2.77, "BEEF-vdW": 2.92, "r²SCAN+rVV10": 3.22}, {"member": "Sb", "note": "At 1.3 Å the guest lies 2.0 Å off the site, beside or over the vacancy, rather than in it. At 4.0 Å the guest lies 1.0 Å off the site, beside or over the vacancy, rather than in it.", "rev-vdW-DF2": 1.39, "RPBE": 1.92, "BEEF-vdW": 1.76, "r²SCAN+rVV10": 2.08}, {"member": "I", "note": "At 4.0 Å the guest lies 1.2 Å off the site, beside or over the vacancy, rather than in it. The state at 4.0 Å has one of the film's atoms 1.2 Å off its site, so its energy includes that rearrangement.", "rev-vdW-DF2": 4.11, "RPBE": 4.87, "BEEF-vdW": 4.7, "r²SCAN+rVV10": 5.08}, {"member": "Hf", "r²SCAN+rVV10": -0.07}, {"member": "W", "rev-vdW-DF2": 0.6}, {"member": "Ir", "r²SCAN+rVV10": -0.04}, {"member": "Pt", "BEEF-vdW": -0.2, "r²SCAN+rVV10": -0.05}]}, {"quantity": "the energy at the outer site over that at the inner, in eV", "methods_and_checks": ["Plane-wave PAW DFT in VASP 6.6.1, with its usual datasets at 450 eV. rev-vdW-DF2 made the structures, from the proposals of the learned potential PET-MAD. RPBE, BEEF-vdW and r²SCAN+rVV10 are single points on those, with all lengths scaled to each one's own lattice. The face is an ideal one, in a small cell with no other defect, and energies are electronic unless they say otherwise. The outer site is that element's outermost, and the inner one the deepest that was calculated on the same sublattice, each with its depth under the face's outermost atoms. B, C, N, O, P, S, the halogens, Ga, As, In and Sb are counted from their hydrides less H2, H from H2, Mn from its free atom, and the rest from their solids. Our check against measurements, mostly quoted ones, had only lone atoms in pure metals, with no halogen and only two on a lattice site. It added the interstitials' zero-point energies. For the deepest H's energy against the enthalpy of solution in the bulk, in 14 cases (H), rev-vdW-DF2 was off by a mean 0.11 eV (24% of their mean size), and by 21% in the changes between them, which met our mark. The first figure is 42% in RPBE, 52% in BEEF-vdW and 23% in r²SCAN+rVV10. For the face's state against the deepest, beside the enthalpy of segregation, in 15 cases (C, S, Si and H), rev-vdW-DF2 was off by a mean 0.29 eV (23% of their mean size), and by 56% in the changes between them, which missed our mark. The first figure is 25% in RPBE, 25% in BEEF-vdW and 30% in r²SCAN+rVV10. Those on a lattice site were off by 0.70 eV (50%) and 0.75 eV (79%), against measurements that we had marked beforehand as weak."], "members": [{"member": "B", "note": "At 1.3 Å the guest lies 1.6 Å off the site, beside or over the vacancy, rather than in it. At 4.0 Å the guest lies 1.6 Å off the site, beside or over the vacancy, rather than in it.", "rev-vdW-DF2": -0.1, "RPBE": 0.03, "BEEF-vdW": -0.07, "r²SCAN+rVV10": -0.03}, {"member": "C", "note": "At 1.3 Å the guest lies 1.8 Å off the site, beside or over the vacancy, rather than in it. At 4.0 Å the guest lies 1.8 Å off the site, beside or over the vacancy, rather than in it.", "rev-vdW-DF2": -0.1, "RPBE": 0.05, "BEEF-vdW": -0.07, "r²SCAN+rVV10": -0.02}, {"member": "N", "note": "At 1.3 Å the guest lies 2.0 Å off the site, beside or over the vacancy, rather than in it. At 4.0 Å the guest lies 1.6 Å off the site, beside or over the vacancy, rather than in it.", "rev-vdW-DF2": 0.06, "RPBE": 0.07, "BEEF-vdW": -0.04}, {"member": "O", "note": "At 1.3 Å the guest lies 1.9 Å off the site, beside or over the vacancy, rather than in it. At 4.0 Å the guest lies 1.6 Å off the site, beside or over the vacancy, rather than in it. The state at 1.3 Å isn't the lowest that was found. A structure with the guest over 2.4 Å from the site lies 0.29 eV lower, in rev-vdW-DF2 on the structures' mesh, and such structures weren't sought for themselves.", "rev-vdW-DF2": -0.21, "r²SCAN+rVV10": -0.17}, {"member": "Mg", "rev-vdW-DF2": -0.5, "RPBE": -0.37, "BEEF-vdW": -0.42, "r²SCAN+rVV10": -0.48}, {"member": "Al", "rev-vdW-DF2": -0.55, "RPBE": -0.46, "BEEF-vdW": -0.53}, {"member": "Si", "note": "At 1.3 Å the guest lies 0.9 Å off the site, beside or over the vacancy, rather than in it. At 4.0 Å the guest lies 1.3 Å off the site, beside or over the vacancy, rather than in it.", "rev-vdW-DF2": -0.21, "RPBE": -0.17, "BEEF-vdW": -0.21}, {"member": "P", "note": "At 1.3 Å the guest lies 1.6 Å off the site, beside or over the vacancy, rather than in it. At 4.0 Å the guest lies 1.5 Å off the site, beside or over the vacancy, rather than in it.", "rev-vdW-DF2": -0.2, "RPBE": -0.23, "BEEF-vdW": -0.24, "r²SCAN+rVV10": -0.24}, {"member": "S", "note": "At 1.3 Å the guest lies 1.1 Å off the site, beside or over the vacancy, rather than in it. At 4.0 Å the guest lies 1.0 Å off the site, beside or over the vacancy, rather than in it. The state at 1.3 Å isn't the lowest that was found. A structure with the guest over 2.4 Å from the site lies 1.24 eV lower, in rev-vdW-DF2 on the structures' mesh, and such structures weren't sought for themselves.", "r²SCAN+rVV10": 0.23}, {"member": "Sc", "rev-vdW-DF2": -0.22, "BEEF-vdW": -0.21}, {"member": "Ti", "rev-vdW-DF2": -0.1, "RPBE": -0.07, "BEEF-vdW": -0.08, "r²SCAN+rVV10": -0.11}, {"member": "Ni", "RPBE": 0.24, "BEEF-vdW": 0.16}, {"member": "Cu", "note": "At 1.3 Å the guest lies 1.1 Å off the site, beside or over the vacancy, rather than in it.", "rev-vdW-DF2": -0.1, "RPBE": -0.06, "BEEF-vdW": -0.11, "r²SCAN+rVV10": -0.09}, {"member": "Zn", "note": "At 1.3 Å the guest lies 1.2 Å off the site, beside or over the vacancy, rather than in it.", "rev-vdW-DF2": -0.49, "RPBE": -0.44, "BEEF-vdW": -0.5, "r²SCAN+rVV10": -0.53}, {"member": "Ga", "note": "At 1.3 Å the guest lies 0.9 Å off the site, beside or over the vacancy, rather than in it. At 4.0 Å the guest lies 0.9 Å off the site, beside or over the vacancy, rather than in it.", "rev-vdW-DF2": -0.54, "RPBE": -0.49, "BEEF-vdW": -0.56, "r²SCAN+rVV10": -0.58}, {"member": "Ge", "note": "At 1.3 Å the guest lies 1.4 Å off the site, beside or over the vacancy, rather than in it. At 4.0 Å the guest lies 1.1 Å off the site, beside or over the vacancy, rather than in it.", "rev-vdW-DF2": -0.42, "BEEF-vdW": -0.46}, {"member": "As", "note": "At 1.3 Å the guest lies 1.6 Å off the site, beside or over the vacancy, rather than in it. At 4.0 Å the guest lies 1.3 Å off the site, beside or over the vacancy, rather than in it.", "rev-vdW-DF2": -0.54, "BEEF-vdW": -0.6, "r²SCAN+rVV10": -0.61}, {"member": "Mo", "RPBE": 0.16, "r²SCAN+rVV10": 0.17}, {"member": "Ru", "rev-vdW-DF2": 0.07, "BEEF-vdW": 0.08, "r²SCAN+rVV10": 0.05}, {"member": "Rh", "RPBE": 0.22}, {"member": "Pd", "rev-vdW-DF2": 0.06, "BEEF-vdW": 0.07, "r²SCAN+rVV10": 0.03}, {"member": "Ag", "note": "At 1.3 Å the guest lies 1.3 Å off the site, beside or over the vacancy, rather than in it.", "r²SCAN+rVV10": -0.42}, {"member": "In", "note": "At 1.3 Å the guest lies 2.1 Å off the site, beside or over the vacancy, rather than in it.", "rev-vdW-DF2": -1.06, "RPBE": -1.08, "BEEF-vdW": -1.12, "r²SCAN+rVV10": -1.15}, {"member": "Sn", "note": "At 1.3 Å the guest lies 2.2 Å off the site, beside or over the vacancy, rather than in it. At 4.0 Å the guest lies 0.9 Å off the site, beside or over the vacancy, rather than in it.", "rev-vdW-DF2": -1.1, "RPBE": -1.14, "BEEF-vdW": -1.2, "r²SCAN+rVV10": -1.22}, {"member": "Sb", "note": "At 1.3 Å the guest lies 2.0 Å off the site, beside or over the vacancy, rather than in it. At 4.0 Å the guest lies 1.0 Å off the site, beside or over the vacancy, rather than in it.", "rev-vdW-DF2": -1.16, "RPBE": -1.19, "BEEF-vdW": -1.21, "r²SCAN+rVV10": -1.33}, {"member": "Hf", "r²SCAN+rVV10": -0.17}, {"member": "W", "rev-vdW-DF2": 0.08, "RPBE": 0.08, "BEEF-vdW": 0.08, "r²SCAN+rVV10": 0.09}, {"member": "Ir", "rev-vdW-DF2": 0.09, "RPBE": 0.17, "BEEF-vdW": 0.09, "r²SCAN+rVV10": 0.06}, {"member": "Pt", "rev-vdW-DF2": 0.1, "BEEF-vdW": 0.09, "r²SCAN+rVV10": 0.04}]}]}